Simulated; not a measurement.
{"formula": "Ho2SiO5", "space_group": "P2_1/c", "property": "barrier to an ion's migration", "of": {"ion": "Ho", "charge": 3, "mechanism": "interstitial", "path": "the easiest"}, "method": {"name": "a search for hops in the learned potential PET-OMat, which gave no path to be calculated in r²SCAN", "program": "UPET 0.3.1 and ASE 3.30", "known_error": "For insulators' own interstitials we have compared only four barriers with measurements, and plain r²SCAN was 0.2 to 0.4 eV too low for F in three fluorites, and 0.06 for Ag in AgBr."}, "notes": ["Within one search, any second potential only recalculates the energies, with no atom moved, and its figures aren't given here.", "The remaining notes are on the crystal's structure and ground state.", "A real form can lie above another if it is made at high pressure or temperature. DFT can also misrank two forms, as r²SCAN puts rutile above anatase, and hcp Co above bcc.", "Ho is calculated as trivalent, with its 4f electrons held in the core, so their moment and levels are left out. Its PAW file is pslibrary's, regenerated with an added f projector that was set by agreement with VASP.", "The gap in r²SCAN is usually too narrow, but the 4f levels that are left out, above all Pr's and Tb's, can really lie inside a wide gap, and make the real one narrower still."], "caution": "The crystal's structure or ground state is in some doubt; see the notes after the results.", "values": {"barrier_eV": null}, "structure": {"cell": {"a": 9.008, "b": 6.806, "c": 6.653, "beta": 105.77}, "sites": [["Ho", "4e", 0.0286, 0.125, 0.232], ["Ho", "4e", 0.3745, 0.139, 0.0573], ["Si", "4e", 0.2993, 0.5893, 0.0259], ["O", "4e", 0.1141, 0.1184, 0.9391], ["O", "4e", 0.1142, 0.6357, 0.9908], ["O", "4e", 0.2916, 0.0716, 0.3372], ["O", "4e", 0.3749, 0.0508, 0.7248], ["O", "4e", 0.3953, 0.7153, 0.5187]], "relaxed_in": "r²SCAN", "starting_structure": "a measured one from the Crystallography Open Database"}, "ground_state": {"method": "r²SCAN", "program": "our DFT code", "energy_above_hull_meV_per_atom": 11, "magnetic_order_without_4f_moments": "none"}, "notes_on_the_results": {"notes": ["No barrier is given, since in the learned potential PET-OMat the atoms round the interstitial rearrange too far for it to be followed from site to site, which can be a sign that the crystal itself is unstable. That rests on structures that the potential relaxed and DFT didn't.", "The remaining notes are on the crystal's structure and ground state.", "The crystal lies 11 meV per atom above another structure of this formula, one built by analogy with a form of Dy₂SiO₅, in space group C2/c."]}, "run_times": {"this_property": ["The learned potential PET-OMat, relaxations and nudged elastic bands for an interstitial's hops, unfinished (65 atoms): 88 s on 16 vCPUs (Intel Xeon)."]}}